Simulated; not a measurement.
{"reaction": "Ti(OiPr)4 → Ti(OH)(OiPr)3 + propene", "what": "Loss of an alkene from OiPr in tetraisopropoxotitanium (TTIP), in the gas", "ligands": {"OiPr": "isopropoxo", "OH": "hydroxo"}, "about": "Each species is calculated as one uncharged molecule in vacuum, in its lowest form found, whatever its form in a real solid, liquid or vapour. Molecules are chosen to fill series, and some have never been made.", "series": ["Loss of an alkene from OiPr in M(OiPr)4, in the gas", "Loss of an alkene from X in TiX4, in the gas", "Loss of an alkene from OiPr in Ti(OiPr)3Z, in the gas", "Loss of an alkene from OiPr in Ti(OiPr)Z3, in the gas"], "method": {"program": "The DFT code, in Gaussian basis sets, with all electrons and scalar relativity (X2C).", "structures": "Shapes, conformers and spins were searched with the learned potential OrbMol-v2. The lowest few of each spin were then relaxed in PBE0-D3(BJ), which also gave the harmonic vibrations. That used x2c-TZVPPall on C and H, and the energies' basis on other atoms.", "energies": "Single points on those structures, each with a search for lower electronic states, in x2c-TZVPPall (quadruple zeta from K on) with added diffuse functions, and with no counterpoise correction. Open shells are unrestricted, and so is a singlet where that lowers it. Each species has the spin that is lowest in ωB97M-V, which is the main method. ωB97M(2) is a double hybrid.", "thermal_terms": "An ideal gas at 1 bar, of rigid rotors with PBE0-D3(BJ)'s unscaled harmonic vibrations. The entropy of modes under about 100 cm⁻¹ is damped by Grimme's formula. Only one conformer counts, so entropies and free energies of floppy molecules are rough. All the methods share these terms, and the spin–orbit shift.", "charges_and_bond_orders": "Intrinsic charges and spin populations come from the DFT code's own form of intrinsic atomic orbitals, and bond orders are Wiberg–Mayer indices in similar orbitals.", "spin_orbit_coupling": "Only degenerate radicals' first-order lowering is counted, from their PBE0 orbitals, or for a free atom from the DFT code's built-in PBE atom."}, "check_against_measurements": "This kind of step is unchecked, as the check had no such case. On 16 measured enthalpies of reductive elimination (of H2, CH4, SiH4 or a halogen, mostly from groups 13 and 14), ωB97M-V is off by a mean of 11 kJ/mol (3.7%), and passes the marks that were set beforehand.", "check_of_the_search": "Of 139 random reactions that were searched again, with 2.5 times the effort and other random starts, 0 of 263 species and 2 of 32 saddles came out over 4 kJ/mol lower. The largest fall in a barrier was 41 kJ/mol (13%). The reaction enthalpies moved by a mean of 0.1 kJ/mol (0.04%). That leaves out 1 whose repeat hadn't ended.", "products_less_reactants": {"enthalpy_at_298_K_kJ_per_mol": {"ωB97M-V": 71.6, "PBE0-D3(BJ)": 81.7, "r²SCAN-D4": 77.0, "ωB97M(2)": 76.2}, "agreement": "The 4 values agree on its sign. They span 10 kJ/mol, or 14% of ωB97M-V's.", "its_parts_kJ_per_mol": {"ωB97M-V electronic energy": 83.4, "spin–orbit shift": 0.0, "PBE0-D3(BJ) zero-point energy": -14.6, "heating to 298 K": 2.8}, "PBE0-D3(BJ)_entropy_at_298_K_J_per_mol_K": 190, "ωB97M-V_Gibbs_energy_at_1_bar_kJ_per_mol": {"298 K": 15, "500 K": -26, "700 K": -68}, "D3(BJ)_dispersion's_part_of_PBE0's_value_kJ_per_mol": 16.5}, "barrier": {"path": "One step, in the reactant's spin, in which a hydrogen moves from the alkyl group's second carbon to the ligand's donor atom, whose bond to that group breaks. No other mechanism was searched, and one may be faster.", "search": "It's the lowest found in 48 tries with the learned potential OrbMol-v2, refined in PBE0-D3(BJ). It was followed downhill to both sides in PBE0-D3(BJ) too.", "check_against_measurements": "This kind of step is unchecked, as the check had no such case. A check on 9 measured activation energies (of β-hydride elimination from alkyls of B, Al and Ga, and of the decay of SiH4, Si2H6 and GeH4) missed its marks, as only 5 gave a saddle in PBE0. With ωB97M-V added for such saddles, 9 of the same cases give one, and ωB97M-V is off by a mean of 10 kJ/mol (6.3%), and most on Si2H6, whose saddle lies under its products. Its changes between like molecules are 83% off, and too few are clear for a verdict.", "from_the_separate_reactants_to_the_saddle_without_tunnelling": {"enthalpy_at_298_K_kJ_per_mol": {"ωB97M-V": 246.1, "PBE0-D3(BJ)": 245.6, "r²SCAN-D4": 228.0, "ωB97M(2)": 242.8}, "agreement": "The 4 values agree on its sign. They span 18 kJ/mol, or 7% of ωB97M-V's.", "its_parts_kJ_per_mol": {"ωB97M-V electronic energy": 266.1, "spin–orbit shift": 0.0, "PBE0-D3(BJ) zero-point energy": -20.9, "heating to 298 K": 0.9}, "PBE0-D3(BJ)_entropy_at_298_K_J_per_mol_K": 13, "ωB97M-V_Gibbs_energy_at_1_bar_kJ_per_mol": {"298 K": 242, "500 K": 240, "700 K": 236}, "D3(BJ)_dispersion's_part_of_PBE0's_value_kJ_per_mol": 0.8}, "saddle_in_PBE0-D3(BJ)": {"imaginary_wavenumber_cm⁻¹": 1425, "breaking": [{"bond": "C–H", "length_Å": 1.249, "order": 0.51}, {"bond": "O–C", "length_Å": 2.181, "order": 0.24}], "forming": [{"bond": "O–H", "length_Å": 1.455, "order": 0.23}], "moving_hydrogen's_intrinsic_charge_e": 0.34, "centre's_intrinsic_charge_e": 1.46, "atoms_Å": "Ti 0.000 0.000 0.000; C -2.507 -2.151 -1.262; C -2.126 -2.154 0.209; C -3.183 -1.479 1.064; O -0.886 -1.534 0.397; H -3.438 -2.696 -1.429; H -1.721 -2.615 -1.860; H -2.644 -1.121 -1.604; H -2.020 -3.197 0.539; H -4.146 -1.987 0.972; H -2.884 -1.488 2.112; H -3.305 -0.440 0.748; C -1.075 3.261 -2.197; C -0.494 2.043 -2.575; C -1.154 1.057 -3.440; O -1.043 1.244 -0.621; H -0.422 4.063 -1.874; H -1.303 2.557 -1.191; H -2.014 3.546 -2.657; H 0.541 1.836 -2.322; H -2.239 1.129 -3.387; H -0.813 0.048 -3.222; H -0.849 1.301 -4.467; C 3.288 -0.521 -2.454; C 2.272 -1.147 -1.516; C 1.815 -2.512 -1.996; O 1.169 -0.284 -1.398; H 4.176 -1.149 -2.548; H 2.849 -0.393 -3.447; H 3.595 0.458 -2.084; H 2.745 -1.266 -0.529; H 1.356 -2.425 -2.984; H 2.656 -3.206 -2.066; H 1.077 -2.927 -1.309; C 0.268 2.441 2.758; C 1.405 1.733 2.044; C 2.067 2.629 1.011; O 0.940 0.554 1.450; H -0.498 2.734 2.036; H -0.190 1.776 3.492; H 0.624 3.336 3.273; H 2.161 1.445 2.788; H 2.503 3.514 1.479; H 1.326 2.959 0.277; H 2.856 2.087 0.486"}}, "rates": {"method": "Transition-state theory for this one path, with no tunnelling or recrossing. It's capped where the step or its reverse would outrun the collisions of hard spheres 5 Å across. It's the forward rate alone, in the high-pressure limit, so a small molecule at a reactor's pressure can be far slower, and a surface far faster. The rates aren't checked against measurements, and an error of 10 kJ/mol changes one 8-fold at 300 °C. The methods share their entropies, whose error can be tenfold too, and isn't in the spread.", "200 °C": {"log10_of_the_rate_per_s": {"ωB97M-V": -13.5, "PBE0-D3(BJ)": -13.4, "r²SCAN-D4": -11.5, "ωB97M(2)": -13.1}, "spread_across_methods_in_powers_of_ten": 2.0, "in_ωB97M-V": {"set_by": "the saddle", "ΔH_kJ_per_mol": 247, "log10_of_the_prefactor_of_exp(−ΔH/RT)_per_s": 13.8}}, "300 °C": {"log10_of_the_rate_per_s": {"ωB97M-V": -8.6, "PBE0-D3(BJ)": -8.6, "r²SCAN-D4": -7.0, "ωB97M(2)": -8.3}, "spread_across_methods_in_powers_of_ten": 1.6, "in_ωB97M-V": {"set_by": "the saddle", "ΔH_kJ_per_mol": 247, "log10_of_the_prefactor_of_exp(−ΔH/RT)_per_s": 13.9}}, "400 °C": {"log10_of_the_rate_per_s": {"ωB97M-V": -5.2, "PBE0-D3(BJ)": -5.2, "r²SCAN-D4": -3.8, "ωB97M(2)": -5.0}, "spread_across_methods_in_powers_of_ten": 1.4, "in_ωB97M-V": {"set_by": "the saddle", "ΔH_kJ_per_mol": 247, "log10_of_the_prefactor_of_exp(−ΔH/RT)_per_s": 14.0}}}, "species": [{"species": "Ti(OiPr)4", "name": "tetraisopropoxotitanium (TTIP)", "formula": "C12H28O4Ti", "spin": "singlet", "starts_relaxed": {"by the learned potential": 56, "by DFT, until clearly higher": 2}, "in_PBE0-D3(BJ)": {"bonds_to_the_centre": [{"ligand": "OiPr", "count": 4, "distances_Å": {"Ti–O": 1.792}, "bond_order": 0.98, "relaxed_force_constant_N_per_m": 344, "ligand's_intrinsic_charge_e": -0.37}], "angles_degrees": {"O–Ti–O": [108, 109, 110, 111]}, "centre's_charge_e": {"intrinsic": 1.48, "Bader": 2.32}, "dipole_moment_D": 1.73, "highest_filled_level_eV": -7.33, "orbital_gap_eV": 6.83, "zero_point_energy_kJ_per_mol": 1031.8, "entropy_at_298_K_J_per_mol_K": 687, "strongest_harmonic_infrared_bands_[cm⁻¹,km/mol]": [[626, 299], [1033, 577], [1175, 992], [1192, 406], [3129, 300]], "atoms_Å": "Ti 0.000 0.000 0.000; C -1.862 -3.023 0.758; C -2.476 -1.800 0.104; C -2.776 -2.026 -1.366; O -1.633 -0.690 0.260; H -2.532 -3.881 0.680; H -1.664 -2.831 1.813; H -0.916 -3.273 0.273; H -3.416 -1.559 0.619; H -3.481 -2.850 -1.496; H -3.209 -1.130 -1.812; H -1.857 -2.272 -1.905; C -1.978 2.315 -1.919; C -0.645 1.803 -2.430; C -0.793 0.951 -3.676; O 0.007 1.066 -1.431; H -1.836 2.925 -1.026; H -2.628 1.476 -1.659; H -2.476 2.921 -2.678; H -0.002 2.662 -2.665; H -1.430 0.089 -3.467; H 0.180 0.590 -4.010; H -1.245 1.527 -4.486; C 3.101 -0.879 -1.675; C 2.093 -1.902 -1.184; C 1.335 -2.549 -2.328; O 1.195 -1.304 -0.287; H 3.828 -1.343 -2.345; H 2.588 -0.080 -2.215; H 3.637 -0.438 -0.834; H 2.626 -2.684 -0.627; H 0.795 -1.788 -2.896; H 2.019 -3.064 -3.005; H 0.615 -3.275 -1.948; C 0.696 3.345 1.372; C 1.264 2.027 1.865; C 2.691 1.812 1.394; O 0.444 0.967 1.453; H 0.702 3.369 0.280; H -0.332 3.468 1.716; H 1.288 4.185 1.740; H 1.254 2.027 2.963; H 3.351 2.590 1.784; H 2.736 1.841 0.302; H 3.061 0.842 1.730"}}, {"species": "Ti(OH)(OiPr)3", "name": "hydroxotriisopropoxotitanium", "formula": "C9H22O4Ti", "spin": "singlet", "starts_relaxed": {"by the learned potential": 72, "by DFT, until clearly higher": 2}, "in_PBE0-D3(BJ)": {"bonds_to_the_centre": [{"ligand": "OH", "count": 1, "distances_Å": {"Ti–O": 1.824}, "bond_order": 0.93, "relaxed_force_constant_N_per_m": 334, "ligand's_intrinsic_charge_e": -0.43}, {"ligand": "OiPr", "count": 3, "distances_Å": {"Ti–O": 1.783}, "bond_order": 1.0, "relaxed_force_constant_N_per_m": 361, "ligand's_intrinsic_charge_e": -0.35}], "angles_degrees": {"O–Ti–O": [108, 110, 111]}, "centre's_charge_e": {"intrinsic": 1.5, "Bader": 2.33}, "dipole_moment_D": 2.4, "highest_filled_level_eV": -7.6, "orbital_gap_eV": 7.0, "zero_point_energy_kJ_per_mol": 807.9, "entropy_at_298_K_J_per_mol_K": 613, "strongest_harmonic_infrared_bands_[cm⁻¹,km/mol]": [[736, 217], [1036, 364], [1173, 667], [1228, 187], [3133, 191]], "atoms_Å": "Ti 0.000 0.000 0.000; O 1.317 -0.300 1.226; H 1.305 -0.932 1.943; C -0.655 2.159 -2.960; C 0.701 1.806 -2.379; C 1.448 0.801 -3.233; O 0.551 1.313 -1.073; H -1.172 2.876 -2.321; H -0.548 2.599 -3.954; H -1.273 1.262 -3.046; H 1.300 2.722 -2.302; H 1.609 1.194 -4.239; H 2.418 0.572 -2.790; H 0.878 -0.127 -3.307; C -2.089 -2.960 -0.262; C -1.283 -2.398 -1.417; C -2.164 -1.741 -2.463; O -0.334 -1.480 -0.943; H -2.635 -2.157 0.239; H -2.807 -3.703 -0.616; H -1.431 -3.436 0.467; H -0.725 -3.216 -1.891; H -2.729 -0.920 -2.015; H -1.560 -1.342 -3.278; H -2.872 -2.459 -2.880; C -3.562 1.393 0.007; C -2.507 1.421 1.095; C -1.885 2.795 1.258; O -1.515 0.469 0.818; H -3.985 0.392 -0.092; H -3.122 1.680 -0.951; H -4.372 2.088 0.235; H -2.973 1.128 2.045; H -1.399 3.100 0.329; H -2.646 3.535 1.514; H -1.133 2.783 2.048"}}, {"species": "propene", "name": "propene", "formula": "C3H6", "smiles": "C=CC", "spin": "singlet"}], "run_times": ["search over shapes, conformers and spins, with the learned potential OrbMol-v2, 3 runs (9 to 45 atoms): 18 to 1,999 s each on 4 vCPUs (AMD EPYC).", "PBE0-D3(BJ) relaxations and vibrations, in the DFT code, 2 runs (36 to 45 atoms): 348 to 665 s each on 16 vCPUs (AMD EPYC).", "single points in four functionals, with PBE0's charges and bond orders, in the DFT code, 3 runs (36 to 45 atoms): 179 to 293 s each on 16 vCPUs (AMD EPYC).", "PBE0-D3(BJ) relaxations and vibrations, in the DFT code (9 atoms): 12 s on 4 vCPUs (AMD EPYC).", "single points in four functionals, with PBE0's charges and bond orders, in the DFT code (9 atoms): 27 s on 4 vCPUs (AMD EPYC).", "search for the saddle point, with the learned potential OrbMol-v2 (45 atoms): 2,280 s on 4 vCPUs (AMD EPYC).", "PBE0-D3(BJ) saddle search and vibrations, in the DFT code (45 atoms): 1,024 s on 16 vCPUs (AMD EPYC)."]}